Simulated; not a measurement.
{"formula": "Sc4Ir3Zn", "space_group": "R-3m", "property": "orbital make-up of the electronic states", "method": {"name": "r²SCAN, with Löwdin's projections of the states", "program": "our DFT code", "known_error": "In our tests on 61 crystals, our DFT code and VASP agreed within 0.05 eV on a centre and 1 point on a share nine times in ten, but another choice of orbitals often changes a share by 10 to 60% of itself, and typically moves a centre by 0.1 eV, or by 0.3 for an early metal's d and 0.7 for a metal's p."}, "notes": ["Our DFT code projects the states on free atoms' orbitals, made orthogonal by Löwdin's method, and our own script averages over energy, so counts and shares are approximate.", "A shell's centre is the mean energy of the middle 80% of its filled states, over all its element's atoms, and its marks are the means around their 10% and 90% points. Its count includes its share of the bonds, so a formally empty shell has one too.", "In our tests against measurement (in arXiv:1505.05245 and arXiv:2007.11150), r²SCAN put the d states of Zn and Cd 1.6 to 3.2 eV too high.", "Energies are from the Fermi level, and states are counted down to −12 eV, or −17 for Sc 3d and Zn 3d. A shell may have gaps between its marks, so its centre is a mean and needn't be a level. Weight in a distant band can pull a mark far out, and the centre too.", "Densities of states are of both spins, and are converged to about 5%, except beside narrow peaks and in dips. Those at the Fermi level are averaged over about 0.1 eV, so beside a steep edge they take in its tail.", "The d shell of Sc is wide enough to take in part of the neighbours' states, so its weight in the filled states and at the Fermi level can be too high.", "These states are calculated without spin–orbit coupling, which would split Ir 5d."], "caution": "Some of these results are doubtful; see the notes after them.", "structure": {"cell": {"a": 4.565, "c": 22.512}, "sites": [["Sc", "6c", 0, 0, 0.1231], ["Sc", "6c", 0, 0, 0.3735], ["Ir", "3a", 0, 0, 0], ["Ir", "6c", 0, 0, 0.2489], ["Zn", "3b", 0, 0, 0.5]], "relaxed_in": "r²SCAN", "starting_structure": "a guess, made by putting other elements into another crystal's structure, and relaxing or resizing it with learned potentials"}, "values": {"filled_shells": {"Sc 3d": {"electrons_per_atom": 1.9, "centre_eV": -2.56, "lower_mark_eV": -4.7, "upper_mark_eV": -0.5}, "Ir 5d": {"electrons_per_atom": 8.1, "centre_eV": -2.91, "lower_mark_eV": -4.2, "upper_mark_eV": -1.7}, "Zn 3d": {"electrons_per_atom": 9.9, "centre_eV": -7.53, "lower_mark_eV": -7.6, "upper_mark_eV": -7.5}}, "states_at_the_fermi_level_per_eV_per_atom": 0.32, "mean_states_per_eV_per_atom_in_ranges_from_the_fermi_level": {"−1.5 to 0 eV": 0.42, "−0.3 to 0 eV": 0.44, "0 to 0.3 eV": 0.29, "0 to 1.5 eV": 0.56}, "shares_at_the_fermi_level_percent": {"Sc 3d": 41, "Ir 5d": 19, "the rest": 40}, "states_at_the_fermi_level_per_eV_per_atom_of_its_element": {"Sc 3d": 0.27, "Ir 5d": 0.16, "Zn 3d": 0.01}}, "ground_state": {"method": "r²SCAN", "program": "our DFT code", "energy_above_hull_meV_per_atom": 0, "magnetic_order": "none"}, "notes_on_the_results": {"notes": ["Within 1.5 eV of the Fermi level the density of states, per eV and atom and averaged over about 0.1 eV, is highest (1.05) at +1.45 eV. Within 1.5 eV of the Fermi level it is lowest (0.27) at +0.40 eV.", "The rest of the states lies in shells that aren't named, such as most elements' outer s, or in no orbital, as between the atoms. At the Fermi level it is so large that the named shells are a poor description. Most metals' empty p shells aren't projected on, so their neighbours' counts and shares take in part of that weight.", "The remaining notes are on the crystal's structure and ground state.", "Learned potentials relaxed some other structures of this formula and put them higher, and DFT didn't calculate them, so one may still be lower."]}, "run_times": {"this_property": ["Our DFT code, r²SCAN single point with density of states (8 atoms, 9×9×9 k-mesh, 17×17×17 k-mesh for the density of states): 24 s on 16 vCPUs (AMD EPYC)."]}}